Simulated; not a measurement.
{"formula": "Co4AgGa5", "space_group": "P4/mmm", "property": "altermagnetism and spin splitting", "method": {"name": "r²SCAN", "program": "dft", "known_error": "Its classing of a given order agreed with a second analysis for all 137 antiferromagnets in our tests, so it is as sure as the calculated order and structure."}, "notes": ["The remaining notes are on the crystal's structure and ground state.", "r²SCAN puts the magnetic metals Cr, Fe and Co too low in energy beside many of their compounds, so one that has been made can seem unstable, most of all where that element is among its competing phases.", "r²SCAN can give a metal moments that are too large, or that the real one lacks, and can choose the wrong order."], "structure": {"cell": {"a": 2.876, "c": 15.303}, "sites": [["Co", "2g", 0, 0, 0.2223], ["Co", "2g", 0, 0, 0.4082], ["Ag", "1a", 0, 0, 0], ["Ga", "1d", 0.5, 0.5, 0.5], ["Ga", "2h", 0.5, 0.5, 0.1322], ["Ga", "2h", 0.5, 0.5, 0.3159]], "relaxed_in": "r²SCAN", "starting_structure": "a calculated one from the Alexandria database"}, "values": {"is_altermagnet": false, "largest_spin_moment_within_a_sphere_μB": 0.85}, "ground_state": {"method": "r²SCAN", "program": "dft", "energy_above_hull_meV_per_atom": 57, "magnetic_order": "antiferromagnetic"}, "notes_on_the_results": {"notes": ["In the calculated order, spins are opposed in all of the Co2–Co2 pairs at 2.81 Å and in all of the Co1–Co2 pairs at 2.85 Å. An element's sites are numbered as they come in the structure. The real crystal's pattern can be another.", "It isn't an altermagnet, since an inversion takes one spin's atoms to the other's, which makes the two spins' bands the same at every k-point. None of the orders that were searched is one."]}}